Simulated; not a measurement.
{"property": "migration barrier of a dopant or an impurity", "host": "La2O3", "host_structure": "hexagonal", "guest": "Cu", "defect": "interstitial Cu", "charge": 1, "unpaired_electrons": 0, "choice_of_charge": "A rough first look in r²SCAN tried the charges +2, +1 and 0. This one was taken as the lowest of those over part of the gap. It needn't be the stable one at a given Fermi level.", "definition": "The highest point of the lowest path that was found on which the guest can travel without end in at least one direction, counted from the defect's lowest form (a form is a relaxed local minimum), at a fixed charge and spin. As for diffusion in equilibrium, the path needn't pass through that form, though a guest that starts there has to get out of it first. The guest may take a host atom's site while that atom stays beside it (within 3.3 Å for the lowest form, unless the path has a lower one, and about 4.7 Å on the way, or 0.3 Å more in the larger cell). It leaves out the energy to form the defect, and any trapping at others.", "method": "Plane-wave PAW DFT in our DFT code, on the host's r²SCAN lattice, with the supercell fixed and all atoms free. Forms were relaxed from many starts and joined by climbing-image elastic bands, in r²SCAN at 420 eV, in 90 sites with one mean-value k-point. The search then went on from its low forms and hops in 240 sites with the Γ point. In all it took 76 relaxations and 102 bands in r²SCAN. r²SCAN's barrier is from single points on the deciding structures, at 520 eV with one mean-value k-point. HSE06's adds to each of those the change from r²SCAN to HSE06 in the 90-site cell, where both relaxed the forms and the bands. HSE06 had no search of its own. The barrier has no spin polarisation. Single points at 420 eV, with the searches' k-points, then tested the lowest form and the highest saddle against r²SCAN's triplet and, if that lay under 2.5 eV above, against a start with opposite spins. Warnings about magnetism can come from those. A charged cell has a uniform background, and no correction, which would nearly cancel in a barrier. There is no zero-point, thermal, spin–orbit or added dispersion term.", "known_errors": "Against measured barriers of interstitials, r²SCAN missed 13 in covalent semiconductors, mostly silicon, by 0.11 eV on average (at worst 0.75 too low); 5 of H, Li and He in TiO₂, SnO₂ and In₂O₃ by 0.42 eV on average (at worst 1.15 too low); and 10 loosely measured ones, most in nitrides, by 0.43 eV on average (at worst 1.15 too low). HSE06 did about as well. None was of a halogen or in HfO₂, ZrO₂ or Al₂O₃, and a measured barrier can include trapping or be along a harder direction. The search can miss a lower form or path. A second one, with other random starts and twice the effort, moved 3 of 97 barriers by over 0.1 eV. VASP, on the same structures, came within 0.02 eV of 18 r²SCAN barriers of closed-shell defects in hosts with a gap, on average, and 0.11 at worst.", "migration_barrier_eV": {"r2SCAN": 0.29, "HSE06": 0.3}, "r2SCAN_barrier_is_for_travel": "within the (0 0 1) plane", "directions": {"about": "These are r²SCAN's as relaxed, and those by extent count from form A. Directions and planes are in the conventional cell, and stand for their equivalents, which together may span more dimensions than one path does. All but the lowest had a lighter search, and so are upper bounds.", "r2SCAN_barriers_by_extent_of_travel_eV": {"within the (0 0 1) plane": 0.28, "in all three dimensions": 0.92}}, "path": {"about": "Structures and energies here are r²SCAN's as relaxed, before the final single points, and energies count from form A. A letter stands for all of a form's copies by symmetry, and a hop may be taken either way. Up to five of the lowest forms are listed, with those on the path. Other atoms than those named may lie well off their sites.", "forms": {"A": {"r2SCAN_energy_eV": 0.0, "is": "Cu between the sites. Nearest to the guest are 3 O at 2.09 Å."}, "B": {"r2SCAN_energy_eV": 0.02, "is": "Cu between the sites. Nearest to the guest are 3 O at 1.95 to 2.02 Å."}, "C": {"r2SCAN_energy_eV": 0.05, "is": "Cu between the sites. Nearest to the guest are 3 O at 2.12 to 2.17 Å and 2 O at 2.60 to 2.61 Å."}, "D": {"r2SCAN_energy_eV": 0.25, "is": "Cu between the sites. Nearest to the guest are 2 O at 1.80 Å."}, "E": {"r2SCAN_energy_eV": 0.37, "is": "Cu between the sites. Nearest to the guest are 2 O at 1.74 to 1.82 Å."}}, "hops": [{"hop": 1, "between": ["D", "A"], "largest_moves": "Cu by 2.0 Å", "r2SCAN_energies_along_it_eV": [0.25, 0.28, 0.16, 0.03, 0.06, 0.05, 0.0], "is_the_highest": true}], "a_sequence_of_hops_that_repeats": [1, 1], "at_the_highest_saddle": "Nearest to the guest are 2 O at 1.84 Å."}, "r2SCAN_as_relaxed_by_sites_in_the_supercell_eV": {"90": 0.29, "240": 0.28, "90, for the larger cell's form and saddle": 0.29}, "structures": {"about": "The cells are the host's r²SCAN ones. The atoms are those within 4.5 Å of the guest, in Å from it, as r²SCAN relaxed them. The saddle needn't lie beside the lowest form.", "space_group": "P-3m1 (164)", "conventional_cell_ang": [[3.936, 0.0, 0.0], [-1.968, 3.408, 0.0], [0.0, 0.0, 6.124]], "supercell_ang": [[15.743, 0.0, 0.0], [-7.872, 13.634, 0.0], [0.0, 0.0, 18.372]], "lowest_form": ["Cu 0.00 0.00 0.00", "O 1.78 -1.03 0.36", "O 0.00 2.05 0.36", "O -1.78 -1.03 0.36", "La 2.16 1.25 1.10", "O 0.00 0.00 2.73", "La -2.16 1.25 1.10", "La 0.00 -2.50 1.10", "O 2.01 1.16 -1.46", "O -2.01 1.16 -1.46", "O 0.00 -2.32 -1.46", "La 0.00 2.25 -2.15", "La 1.95 -1.13 -2.15", "La -1.95 -1.13 -2.15", "O 0.00 0.00 -3.58"], "highest_saddle": ["Cu 0.00 0.00 0.00", "O -0.90 0.05 1.60", "O 0.78 -0.95 -1.37", "O -1.05 2.01 -0.93", "La -1.24 0.04 -2.35", "La 1.14 -1.31 2.03", "O 2.81 -0.11 0.83", "La -1.07 2.41 1.55", "O -2.88 -1.01 -1.01", "La 2.93 0.01 -1.66", "La -3.00 -1.12 1.44", "O 0.99 -3.28 0.81", "O 1.23 1.30 3.14", "O 0.90 3.41 0.80", "O 0.92 1.35 -3.30", "O 2.89 2.25 -0.98", "La 0.89 3.35 -1.64", "La 0.93 -3.34 -1.64", "La 2.88 2.24 1.47", "O -1.00 -2.53 3.05", "O -1.17 -2.35 -3.24"]}, "warnings_in_any_run_including_those_set_aside": {"cutoff_below_recommended": "The cutoff of 420 eV is below the recommended 500 eV.", "neb_end_point": "The first end point is at least 0.018 eV higher than another geometry on the same side of the energy maximum, so the barrier from this end point is underestimated.", "barrier_in_doubt": "The path is highest at an end point, so it has no barrier, to the accuracy of force_tolerance."}, "run_times": ["a first look at one charge, with several r²SCAN relaxations side by side, in our DFT code (91 atoms): 710 s on 16 vCPUs (AMD EPYC).", "a stretch of the search, which is many r²SCAN relaxations and elastic bands, in our DFT code, 6 runs (91 to 241 atoms): 1,590 to 6,397 s each on 16 vCPUs (AMD EPYC).", "r²SCAN single point, in our DFT code, 2 runs (91 atoms): 51 to 74 s each on 16 vCPUs (AMD EPYC).", "r²SCAN single point, at the higher cutoff and on the finer mesh, in our DFT code, 5 runs (241 atoms): 199 to 297 s each on 16 vCPUs (AMD EPYC).", "relaxations in r²SCAN and then in HSE06, in our DFT code, 3 runs (91 atoms): 127 to 164 s each on 16 vCPUs (AMD EPYC).", "elastic bands in r²SCAN and then in HSE06, with their ends' relaxations, in our DFT code, 2 runs (91 atoms): 736 to 932 s each on 16 vCPUs (AMD EPYC).", "HSE06 single point, in our DFT code (91 atoms): 98 s on 16 vCPUs (AMD EPYC).", "r²SCAN single points that test a closed shell against spin-polarised states, in our DFT code, 3 runs (91 to 241 atoms): 131 to 555 s each on 16 vCPUs (AMD EPYC)."]}